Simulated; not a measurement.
{"formula": "SrAu6Ge2", "space_group": "C2/m", "property": "Mössbauer parameters", "of": {"nucleus": "197Au"}, "method": {"name": "r²SCAN", "program": "dft", "known_error": "Those of linear gold(I) were 11 to 38% too small, and those of square-planar gold(III) up to 1.9 mm/s off, most of all where the measured one is near zero."}, "notes": ["Spin–orbit coupling is left out, which can move the gradients at and beside Au. In our tests it moved some heavy elements' by next to nothing, and Bi's in Bi₂Se₃ by over half.", "The line was fitted to shifts from −1.47 to +2.45 mm/s, so one outside that range may be further off."], "structure": {"cell": {"a": 9.912, "b": 6.99, "c": 5.432, "beta": 93.43}, "sites": [["Sr", "2a", 0, 0, 0], ["Au", "4h", 0, 0.2843, 0.5], ["Au", "8j", 0.2463, 0.2896, 0.255], ["Ge", "4i", 0.3864, 0, 0.0903]], "relaxed_in": "r²SCAN", "starting_structure": "a calculated one from the Alexandria database"}, "values": {"sites": {"Au1": {"isomer_shift_mm_per_s": null, "quadrupole_splitting_mm_per_s": -2.19, "Vzz_1e21_V_per_m2": -20.0, "asymmetry": 0.42, "Vzz_axis": "at 19° to its shortest bond (to Au)"}, "Au2": {"isomer_shift_mm_per_s": null, "quadrupole_splitting_mm_per_s": 2.23, "Vzz_1e21_V_per_m2": 20.4, "asymmetry": 0.43, "Vzz_axis": "at 65° to its shortest bond (to Ge)"}}}, "ground_state": {"method": "r²SCAN", "program": "dft", "energy_above_hull_meV_per_atom": 85, "magnetic_order": "none"}, "notes_on_the_results": {"notes": ["The parameters are for atoms at rest. Velocities are for the γ ray of 77.3 keV. The splitting has the sign of eQVzz, for the ground level's tabulated quadrupole moment Q of +547 mb (Stone, IAEA, INDC(NDS)-0833, 2021). A site's number counts its element's sites in the structure's order.", "At Au1 the isomer shift comes out as +2.60 mm/s.", "At Au2 the isomer shift comes out as +2.29 mm/s.", "By Löwdin's projections in the DFT code, Au1's d orbitals hold 9.73 electrons, and dxy + dx²−y² − (dxz + dyz)/2 − dz² is +0.03, with z along the axis of Vzz; Au2's d orbitals hold 9.67 electrons, and dxy + dx²−y² − (dxz + dyz)/2 − dz² is −0.05, with z along the axis of Vzz. These counts move charge from anions to cations, so they compare only between sites with like neighbours, and to about 0.03 electron. A positive imbalance makes Vzz more positive, but uneven p orbitals, which aren't counted, often outweigh it.", "The isomer shift is against a source in Pt, from the density at the nucleus by a straight line that is fitted to the measured shifts of 12 sites. It misses those by nearly a fifth of their range, so the shift isn't given as a value."]}, "run_times": {"this_property": ["r²SCAN single point with electric field gradients (9 atoms, 2,112 k-points): 1.8 min on 16 vCPUs (Intel Xeon).", "r²SCAN single point with electric field gradients on a coarser k-mesh as a check (9 atoms, 972 k-points): 2.6 min on 4 vCPUs (Intel Xeon).", "r²SCAN single point (9 atoms, 490 k-points): 29 s on 16 vCPUs (Intel Xeon).", "Together these used 46 vCPU-minutes."]}}